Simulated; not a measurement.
{"formula": "Tl2FeCrF6", "space_group": "I4/mmm", "property": "orbital make-up of the electronic states", "method": {"name": "r²SCAN+U (U = 2.5 eV on Fe and 1 eV on Cr), with Löwdin's projections of the states", "program": "our DFT code", "known_error": "In our tests on eleven compounds of Cr to Ni, VASP's U, which acts on other orbitals than our DFT code's, gave the d states 1 to 9 points more of the valence edge, in one made the lowest empty state another band's, and moved the d states' centre up by up to 0.4 eV and the anion's p down by up to 0.6 in the five where those were compared, while another choice of orbitals often changes a share by 10 to 60% of itself."}, "notes": ["Our DFT code projects the states on free atoms' orbitals, made orthogonal by Löwdin's method, and our own script averages over energy, so counts and shares are approximate.", "A shell's centre is the mean energy of the middle 80% of its filled states, over all its element's atoms, and its marks are the means around their 10% and 90% points. Its count includes its share of the bonds, so a formally empty shell has one too.", "What a shell has below the lowest energy that is counted, as in the 2s bands of N, O and F, is left out, so its count can be short.", "Energies are from the valence-band top, and states are counted down to −12 eV, or −17 for Tl 6s. A shell may have gaps between its marks, so its centre is a mean and needn't be a level. Weight in a distant band can pull a mark far out, and the centre too.", "The U lowers the filled states of the shell that it acts on and raises the empty ones, so these figures depend on its size.", "The shares of the highest filled and the lowest empty state are means over any states that are degenerate with them. Those within 0.3 eV can differ, since a flatter band nearby can outweigh that state.", "The rest of the states lies in shells that aren't named, such as most elements' outer s, or in no orbital, as between the atoms. Most metals' empty p shells aren't projected on, so their neighbours' counts and shares take in part of that weight.", "These states are calculated without spin–orbit coupling, which would split Tl 6p.", "The remaining notes are on the crystal's structure and ground state.", "In our tests on five chlorides and bromides, the gap in r²SCAN with a U was up to 1.5 eV too narrow. We have tested no fluoride, whose gap may be several eV too narrow.", "With spin–orbit coupling a gap in r²SCAN+U is usually too narrow, so it needn't be nearer the real one than the gap without.", "r²SCAN+U can choose the wrong magnetic order, or give one to a crystal that really has none."], "caution": "The crystal's structure or ground state is in some doubt; see the notes after the results.", "values": {"filled_shells": {"Tl 6s": {"electrons_per_atom": 1.9, "centre_eV": -4.61, "lower_mark_eV": -7.3, "upper_mark_eV": -3.0}, "Tl 6p": {"electrons_per_atom": 0.5, "centre_eV": -5.86, "lower_mark_eV": -7.1, "upper_mark_eV": -3.6}, "Fe 3d": {"electrons_per_atom": 6.1, "centre_eV": -3.91, "lower_mark_eV": -7.2, "upper_mark_eV": -1.0}, "Cr 3d": {"electrons_per_atom": 4.3, "centre_eV": -1.55, "lower_mark_eV": -6.4, "upper_mark_eV": -0.1}, "F 2p": {"electrons_per_atom": 5.7, "centre_eV": -5.69, "lower_mark_eV": -7.2, "upper_mark_eV": -4.0}}, "shares_within_0.3_eV_of_the_valence_band_top_percent": {"Cr 3d": 80, "F 2p": 9, "Fe 3d": 2, "Tl 6p": 1, "Tl 6s": 1, "the rest": 7}, "shares_within_0.3_eV_of_the_conduction_band_bottom_percent": {"Tl 6p": 56, "Cr 3d": 23, "F 2p": 2, "Tl 6s": 1, "Fe 3d": 1, "the rest": 18}, "shares_of_the_highest_filled_state_percent": {"Cr 3d": 82, "F 2p": 10, "Fe 3d": 1, "the rest": 6}, "shares_of_the_lowest_empty_state_percent": {"Tl 6p": 60, "Cr 3d": 20, "Fe 3d": 1, "the rest": 20}}, "structure": {"cell": {"a": 5.841, "c": 8.855}, "sites": [["Tl", "4d", 0, 0.5, 0.25], ["Fe", "2a", 0, 0, 0], ["Cr", "2b", 0, 0, 0.5], ["F", "4e", 0, 0, 0.2233], ["F", "8h", 0.2593, 0.2593, 0]], "relaxed_in": "r²SCAN+U (U = 2.5 eV on Fe and 1 eV on Cr)", "starting_structure": "a calculated one from the Alexandria database"}, "ground_state": {"method": "r²SCAN+U", "program": "our DFT code", "energy_above_hull_meV_per_atom": 38, "magnetic_order": "antiferromagnetic"}, "notes_on_the_results": {"notes": ["The remaining notes are on the crystal's structure and ground state.", "The lowest calculated mixture of competing phases rests on the fitted energy of Fe, with which that metal's compounds are usually off by 0.1 eV for each of its atoms, and seldom by over 0.3. Alloys and other metal-rich compounds of Fe are left out in r²SCAN+U, and one of them might lower the mixture.", "The electrons with a U may settle in several states, and this is the lowest that a search found in this cell."]}, "run_times": {"this_property": ["Our DFT code, r²SCAN+U single point with density of states (20 atoms, 75 k-points, 700-point k-mesh for the density of states, spin-polarised): 41 s on 16 vCPUs (AMD EPYC)."]}}